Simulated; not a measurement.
{"formula": "TiNi3Pt4", "space_group": "I4/mmm", "property": "relaxed structure and formation energy", "method": {"name": "r²SCAN", "program": "our DFT code", "known_error": "On magnetic metals in our tests, it missed measured formation enthalpies by 0.08 eV per atom and volumes by 2% on average. Its competing phases and elements may have used any of our builds. Put on one zero, their energies agreed within 0.13 meV per atom in nine of ten, but about one magnetic run in fifty ended in another state."}, "notes": ["A learned potential took the relaxation's first steps, and DFT finished it. No distortion of lower symmetry was looked for, except any that an order of spins or orbitals brings, so the crystal may be unstable against one.", "The values with spin–orbit coupling rest on a further run, with no atom moved and the spins started along c. All the others leave it out. In our tests on six compounds, our DFT code and VASP differed by 0.01 eV per atom on average in the coupling's effect on the formation energy.", "The hull is built from a list of measured and predicted phases of these elements, in the same method. Most of those were relaxed by a learned potential and then loosely by DFT, which in a few left the potential's cell as it was.", "In our tests the cohesive energies of 22 transition metals missed by 0.4 eV per atom on average, and a compound carries its elements' errors in proportion.", "The states at the Fermi level are averaged over about 0.1 eV.", "A label such as Ni1 counts that element's sites, in the structure's order.", "The formation energy is relative to ω-Ti (lower in r²SCAN than its usual form), ferromagnetic fcc Ni and fcc Pt.", "Our list of phases has no other structure of this formula, so none was compared.", "r²SCAN can give a metal moments that are too large, or that the real one lacks, and can choose the wrong order."], "values": {"formation_energy_eV_per_atom": -0.475, "energy_above_hull_meV_per_atom": 30, "cohesive_energy_eV_per_atom": 5.65, "band_gap_eV": 0.0, "states_at_fermi_level_per_eV_per_atom": 0.96, "unenhanced_sommerfeld_coefficient_mJ_per_K2_per_mol_of_atoms": 2.26, "density_g_per_cm3": 15.39, "volume_Å3_per_atom": 13.55, "magnetic_order": "ferromagnetic", "kind_of_order_is_decided_in_this_method": true, "net_moment_μB_per_formula_unit": 2.89, "formation_energy_with_spin_orbit_eV_per_atom": -0.464, "band_gap_with_spin_orbit_eV": 0.0, "states_at_fermi_level_with_spin_orbit_per_eV_per_atom": 1.0, "dimensions_of_bonding": 3, "is_polar": false, "nearest_neighbours_Å": {"Ni–Pt": 2.62, "Ti–Pt": 2.66}, "neighbours": {"Ti": "8 Pt at 2.66 Å and 4 Ni at 2.72 Å [cuboctahedron]", "Ni1": "8 Pt at 2.66 Å and 4 Ti at 2.72 Å [cuboctahedron]", "Ni2": "8 Pt (4 at 2.62 and 4 at 2.68 Å) and 4 Ni at 2.72 Å [cuboctahedron]", "Pt": "6 Ni (2 at 2.62, 2 at 2.66 and 2 at 2.68 Å), 2 Ti at 2.66 Å and 4 Pt at 2.72 Å [cuboctahedron]"}, "shortest_distances_of_other_pairs_Å": {"Ti–Ti": 3.85}, "lowest_mixture_of_other_formulas": [{"formula": "Ni3Pt", "space_group": "Pm-3m", "share_of_atoms": 0.5, "formation_energy_eV_per_atom": -0.09, "structure_is_from": "the Materials Project"}, {"formula": "TiPt3", "space_group": "P-3m1", "share_of_atoms": 0.5, "formation_energy_eV_per_atom": -0.921, "structure_is_from": "the Materials Project"}], "energy_above_that_mixture_meV_per_atom": 30}, "structure": {"cell": {"a": 3.848, "c": 14.64}, "sites": [["Ti", "2a", 0, 0, 0], ["Ni", "2b", 0, 0, 0.5], ["Ni", "4e", 0, 0, 0.253], ["Pt", "8g", 0, 0.5, 0.1257]], "relaxed_in": "r²SCAN", "before_relaxation": {"source": "a calculated one from the Alexandria database", "space_group": "I4/mmm", "cell": {"a": 3.873, "c": 14.78}, "sites": [["Ti", "2a", 0, 0, 0], ["Ni", "2b", 0, 0, 0.5], ["Ni", "4e", 0, 0, 0.2526], ["Pt", "8g", 0, 0.5, 0.1254]]}}, "run_times": {"relaxation_and_ground_state": ["The learned potential PET-OMat, first guess at the structure, which DFT may not use (8 atoms): 11 s on 4 vCPUs (AMD EPYC).", "Our DFT code, r²SCAN single point, 11 runs: from 7 s (8 atoms, 400 k-points, light settings) to 34 s (16 atoms, 196 k-points, spin-polarised, light settings) on 4 vCPUs (AMD EPYC), summing to 3.2 min.", "Our DFT code, r²SCAN single point, 6 runs (spin-polarised): from 13 s (16 atoms, 200 k-points, light settings) to 76 s (32 atoms, 144 k-points, light settings) on 16 vCPUs (AMD EPYC), summing to 3.8 min.", "Our DFT code, r²SCAN relaxation, 2 runs (spin-polarised, 5 steps): 10 s (8 atoms, 400 k-points) and 37 s (16 atoms, 200 k-points) on 16 vCPUs (AMD EPYC).", "Our DFT code, r²SCAN single point with band energies (8 atoms, 800 k-points, bands at 184 k-points, spin-polarised): 18 s on 16 vCPUs (AMD EPYC).", "Our DFT code, r²SCAN single point with density of states (8 atoms, 243 k-points, 1,944-point k-mesh for the density of states, spin-polarised): 12 s on 16 vCPUs (AMD EPYC).", "Our DFT code, r²SCAN+SOC single point with density of states (8 atoms, 243 k-points, 1,944-point k-mesh for the density of states): 38 s on 16 vCPUs (AMD EPYC).", "Together these used 1.7 vCPU-hours."]}}